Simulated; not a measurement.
{"material": "amorphous HfAl₂O₅", "defect": "Bi in place of Al", "method": "These results are calculated by density functional theory, in the hybrid HSE06 unless a key names another functional. The film is modelled by 6 periodic cells, with no surface, which were chosen from 8 for a low energy and a wide gap. First the learned potential PET-MAD-S 1.6 quenched them from the melt at about 70 K/ps, with springs to keep hot anions from pairing. r²SCAN then aged each by keeping whichever of over 100 local disturbances lowered it, and r²SCAN+rVV10 relaxed it to zero stress. Plain r²SCAN then relaxed its atoms once more. Each site is a random Al atom of a cell. The film only relaxes about the defect, and isn't melted or annealed with it, so an impurity that was there during growth may be bonded otherwise. Our plane-wave PAW DFT code relaxed each charge at fixed volume and spin, first in r²SCAN (500 eV) from distorted starts and from the neighbouring charges' structures, and then in HSE06 (450 eV) from the best of those, at the k-point (¼, ¼, ¼), with Γ too for the band edges. Spin–orbit coupling and zero-point motion are left out. Charged cells have Kumagai and Oba's correction, and vertical levels that of Gake et al., both in our own code, with the film's dielectric constants from perturbation theory in r²SCAN, at Γ in one to three of its cells.", "known_error": "In our tests, mostly on vacancies, H and main-group guests in oxides and nitrides, a site's thermodynamic level in HSE06 moved by 0.05 eV in VASP at the same structures (root mean square), by 0.2 in a cell four times as large, and by 0.2 with 60% more starts, which moved a mean of six sites by 0.1. Most hardly moved, and a few by 1 eV or more. Those starts moved HSE06's vertical levels by 0.4 eV, and formation energies in both HSE06 and r²SCAN by 0.2, apart from two sites in Si₃N₄. Where we compared them, HSE06's gaps of such cells lay from about 1.5 eV under measured ones (SiO₂ and AlN) to about 1 over (Nb₂O₅), so whether a level near an edge is in a real film's gap isn't settled.", "check_against_measurements": "In HSE06, eleven vertical levels in amorphous oxides were 0.9 eV from measured absorption, photoemission and detrapping energies (root mean square), which misses our bar of 0.6, though an absorption also has the attraction that these leave out. The error in a change was 1.2 eV, against 2.1 for predicting none. HSE06's thermodynamic levels in two silicate glasses failed against redox potentials in melts: under 80% of pairs were in order, and changes were worse than predicting none. A melt compensates each charge and these cells don't, and the errors follow the defect's charge, by about 1 eV for each unit.", "definitions": "A level is the Fermi level at which two relaxed charges are equal in energy, whatever barrier lies between them. A vertical level keeps the atoms of its first charge, and has no attraction between electron and hole. Each method's edges are its own highest filled and lowest empty levels of the same cell with nothing added. They can be tail states, and they and the film's own traps can lie on the miscoordinated atoms that a fast quench leaves. U is the level at which a charge gains an electron less that at which it loses one. It is given only at sites where every carrier is on or beside the defect, and the spin on the Bi changes in both steps with no bond between anions made or broken, so its mean needn't be the difference of the mean levels. A carrier counts as spread if under about half of it lies in a sphere of 15 atoms' volume. So small a cell can't hold a shallow, hydrogen-like state. A state with no unpaired electron is spin-restricted. Each method has its own state of each charge, which is the lowest that it found, except that one with a spread carrier has to be 0.7 eV lower to count, and one with a carrier trapped elsewhere 0.5 eV. Charges that weren't tried can be lower, as the film itself can trap further carriers. A bond is any contact within 0.45 Å of the covalent radii's sum that no third atom bridges at over 80°. Formation energies have the Fermi level at the method's own valence edge, and exchange atoms with rhombohedral Bi and fcc Al. They leave out what the glass itself gained, where undoing the defect shows a gain. If the Bi held all the change, its formal valence would be the charge plus 3. An atom's spin or share is that in its Voronoi cell.", "charges_tried": ["+2", "+1", "0", "−1"], "site": "1 of 6", "place_angstrom": [7.53, 7.32, 6.59], "bonds_of_the_Al_that_was_there_in_r2scan": "O at 1.76, O at 1.78, O at 1.79, O at 1.92, O at 1.94 Å", "the_host_cells_atoms_by_number_of_bonds_in_r2scan": {"Al": {"4": 7, "5": 19, "6": 2}, "Hf": {"5": 1, "6": 4, "7": 8, "8": 1}, "O": {"2": 2, "3": 48, "4": 20}}, "structure_before_relaxing_made_from_the_r2scan_host": {"lattice_angstrom": [[10.701, 0.429, -0.087], [0.432, 10.55, 0.058], [-0.091, 0.06, 11.03]], "positions_angstrom": {"Al1": [8.18, 1.33, 3.96], "Al2": [1.84, 8.14, 5.42], "Al3": [6.03, 7.65, 1.26], "Al4": [7.5, 6.1, 3.25], "Al5": [4.05, 1.26, 1.24], "Al6": [1.04, 1.0, 4.58], "Al7": [5.02, 3.07, 10.17], "Al8": [5.67, 1.06, 7.17], "Al9": [3.54, 5.79, 11.49], "Al10": [9.41, 4.62, 0.32], "Al11": [4.93, 4.91, 3.36], "Al12": [7.87, 7.43, 9.69], "Al13": [9.04, 1.75, 6.68], "Al14": [6.92, 3.25, 7.72], "Al15": [5.75, 8.58, 8.24], "Al16": [3.57, 0.97, 8.9], "Al17": [1.52, 2.68, 6.97], "Al18": [4.56, 9.72, 5.93], "Al19": [3.55, 9.8, 3.42], "Al20": [8.38, 9.15, 2.15], "Al21": [6.75, 5.09, 10.49], "Al22": [5.56, 7.41, 4.66], "Al23": [1.27, 4.99, 5.55], "Al24": [7.17, 3.0, 2.05], "Al25": [10.53, 2.21, 2.16], "Al26": [9.54, 9.46, 4.95], "Al27": [5.02, 1.67, 4.08], "Hf28": [1.59, 10.29, 7.63], "Hf29": [3.28, 8.94, -0.15], "Hf30": [6.68, 10.73, 10.71], "Hf31": [8.6, 4.65, 5.59], "Hf32": [10.26, 10.85, 10.45], "Hf33": [10.01, 4.77, 8.39], "Hf34": [0.98, 8.99, 2.26], "Hf35": [10.34, 6.63, 2.71], "Hf36": [1.98, 3.88, 2.41], "Hf37": [4.54, 4.37, 6.23], "Hf38": [2.85, 7.07, 8.22], "Hf39": [10.35, 7.93, 7.48], "Hf40": [1.39, 2.87, 10.62], "Hf41": [0.49, 6.99, 10.68], "O42": [7.77, 4.12, 0.75], "O43": [2.21, -0.12, 9.38], "O44": [5.91, 6.91, 2.87], "O45": [2.28, 8.47, 3.8], "O46": [3.92, 5.57, 7.66], "O47": [8.78, 2.19, 2.43], "O48": [4.36, 7.45, 0.81], "O49": [1.09, 3.23, 8.57], "O50": [11.25, 6.41, 8.71], "O51": [6.91, 9.18, 9.52], "O52": [6.84, 9.27, 1.28], "O53": [7.34, 1.5, 7.35], "O54": [7.25, 6.62, 4.98], "O55": [9.96, 6.26, 0.68], "O56": [0.4, 1.39, 6.24], "O57": [4.9, 4.82, 10.82], "O58": [1.22, 8.4, 8.51], "O59": [2.63, 2.28, 1.32], "O60": [0.47, 9.01, 6.15], "O61": [5.11, 2.75, 7.21], "O62": [5.61, 2.14, 0.77], "O63": [2.95, 10.68, 4.95], "O64": [8.56, 2.8, 5.08], "O65": [6.7, 4.52, 6.45], "O66": [4.15, 0.7, 2.89], "O67": [4.6, 5.9, 4.83], "O68": [1.1, 2.42, 3.57], "O69": [1.18, 7.02, 1.69], "O70": [2.02, 4.62, 0.33], "O71": [8.42, 10.05, 3.61], "O72": [3.07, 8.68, 6.64], "O73": [6.48, 3.74, 9.33], "O74": [4.26, 8.16, 9.1], "O75": [5.04, 10.22, 7.71], "O76": [9.79, 9.53, 1.17], "O77": [8.03, 0.95, 10.65], "O78": [5.19, 0.65, 5.5], "O79": [3.66, 5.06, 2.17], "O80": [6.91, 6.78, 0.01], "O81": [4.58, 10.53, 11.15], "O82": [8.78, 3.42, 7.53], "O83": [1.17, 5.21, 3.82], "O84": [10.11, 3.74, 10.13], "O85": [3.32, 2.5, 9.88], "O86": [9.06, 6.25, 7.04], "O87": [5.36, 1.34, 9.22], "O88": [10.69, 4.52, 6.23], "O89": [0.11, 0.19, 3.27], "O90": [10.96, 1.52, 0.46], "O91": [6.58, 1.87, 3.36], "O92": [1.4, 6.61, 6.29], "O93": [8.47, 5.59, 9.7], "O94": [8.94, 0.54, 5.42], "O95": [8.76, 8.59, 6.32], "O96": [2.52, 6.86, 10.29], "O97": [2.85, 9.69, 1.76], "O98": [2.57, 1.3, 7.43], "O99": [10.47, 8.35, 3.78], "O100": [6.9, 7.16, 8.23], "O101": [4.43, 3.36, 4.22], "O102": [6.62, 4.52, 2.99], "O103": [9.51, 8.24, 9.44], "O104": [2.5, 3.84, 6.05], "O105": [8.4, 7.4, 2.43], "O106": [5.84, 8.25, 6.37], "O107": [10.1, 0.73, 8.36], "O108": [1.08, 8.97, 11.05], "O109": [10.76, 3.94, 1.51], "O110": [9.09, 5.32, 3.73], "O111": [4.79, 8.92, 4.29], "Bi112": [7.53, 7.32, 6.59]}}, "gap_in_hse06_ev": 5.98, "gap_in_r2scan_ev": 4.72, "levels": [{"charges": "+2/+1", "above_valence_edge_in_hse06_ev": 2.14, "below_conduction_edge_in_hse06_ev": 3.84, "above_valence_edge_in_r2scan_ev": 1.25}, {"charges": "+1/0", "above_valence_edge_in_hse06_ev": 2.23, "below_conduction_edge_in_hse06_ev": 3.75, "above_valence_edge_in_r2scan_ev": 1.45}, {"charges": "0/−1", "above_valence_edge_in_hse06_ev": 5.08, "below_conduction_edge_in_hse06_ev": 0.9, "above_valence_edge_in_r2scan_ev": 4.12}], "vertical_levels": [{"from_charge": "+2", "to_charge": "+1", "above_valence_edge_in_hse06_ev": 3.58, "below_conduction_edge_in_hse06_ev": 2.4}, {"from_charge": "+1", "to_charge": "+2", "above_valence_edge_in_hse06_ev": 0.85, "below_conduction_edge_in_hse06_ev": 5.13}, {"from_charge": "+1", "to_charge": "0", "above_valence_edge_in_hse06_ev": 3.42, "below_conduction_edge_in_hse06_ev": 2.56}, {"from_charge": "0", "to_charge": "+1", "above_valence_edge_in_hse06_ev": 1.14, "below_conduction_edge_in_hse06_ev": 4.84}, {"from_charge": "−1", "to_charge": "0", "above_valence_edge_in_hse06_ev": 3.44, "below_conduction_edge_in_hse06_ev": 2.54}], "u_by_charge_in_hse06_ev": {"+1": 0.1, "0": 2.85}, "states_in_hse06": [{"charge": "+2", "unpaired_electrons": 0, "lowest_of_the_charges_tried_at_fermi_levels": "below 2.14 eV", "formation_energy_in_r2scan_ev": 5.05, "correction_included_in_hse06_ev": 1.01, "bonds_of_the_added_Bi": "O at 1.97, O at 1.99, O at 2.09, O at 2.10, O at 2.12, O at 2.23 Å", "unpaired_electrons_tried_in_either_method": [0], "starts": {"HSE06": 1, "r²SCAN": 9}, "largest_force_ev_per_angstrom": 0.029, "relaxed_positions_of_atoms_that_moved_over_0.15_angstrom": {"Al3": [6.11, 7.77, 1.14], "Al4": [7.4, 6.09, 3.11], "Al9": [3.84, 5.89, 11.5], "Al10": [9.5, 4.36, 0.58], "Al11": [4.84, 4.79, 3.24], "Al13": [9.07, 1.4, 7.02], "Al15": [5.65, 8.65, 8.38], "Al21": [6.92, 5.1, 10.46], "Al22": [5.3, 7.4, 4.23], "Al24": [7.03, 2.9, 1.98], "Al25": [10.18, 1.78, 1.8], "Hf28": [1.74, 10.28, 7.53], "Hf31": [8.97, 4.31, 5.45], "Hf32": [10.28, 10.4, 10.27], "Hf35": [10.25, 6.71, 2.83], "Hf36": [1.83, 3.76, 2.45], "Hf40": [1.32, 2.66, 10.58], "Hf41": [0.68, 6.49, 10.89], "O43": [2.08, 0.02, 9.42], "O44": [5.8, 6.87, 2.61], "O46": [4.21, 5.82, 7.49], "O47": [8.47, 1.77, 2.08], "O48": [4.44, 7.57, 0.68], "O49": [1.03, 3.09, 8.58], "O54": [6.98, 6.99, 4.65], "O55": [9.95, 6.02, 0.89], "O57": [5.07, 4.84, 10.83], "O61": [5.35, 2.9, 7.05], "O64": [8.94, 2.76, 4.46], "O65": [6.99, 4.77, 6.35], "O67": [4.5, 5.89, 4.64], "O68": [1.59, 2.62, 3.98], "O69": [1.16, 6.92, 1.82], "O70": [1.55, 4.47, 0.31], "O74": [4.12, 8.23, 9.13], "O77": [8.14, 0.72, 10.41], "O79": [3.58, 4.97, 2.03], "O81": [4.54, 10.64, 11.02], "O82": [8.87, 3.27, 7.39], "O86": [9.24, 6.15, 6.99], "O88": [10.86, 4.42, 6.24], "O89": [0.18, 0.31, 3.18], "O90": [10.91, 1.25, 0.24], "O94": [8.81, 0.59, 5.5], "O96": [2.65, 6.51, 10.28], "O100": [6.72, 7.05, 8.47], "O104": [2.6, 3.96, 6.26], "O106": [5.77, 8.34, 6.59], "O107": [10.07, 0.51, 8.24], "O108": [1.15, 8.66, 11.08], "O109": [10.62, 3.51, 1.73], "O110": [8.95, 5.49, 3.84], "Bi112": [7.36, 6.96, 6.59]}}, {"charge": "+1", "unpaired_electrons": 1, "carriers": "on or beside the defect", "lowest_of_the_charges_tried_at_fermi_levels": "above 2.14 eV and below 2.23 eV", "formation_energy_in_r2scan_ev": 6.3, "correction_included_in_hse06_ev": 0.37, "bonds_of_the_added_Bi": "O at 2.05, O at 2.10, O at 2.15, O at 2.17, O at 2.22, O at 2.50 Å", "atoms_with_most_spin": [{"atom": "O100", "spin": 0.23, "from_the_added_atom_angstrom": 2.1, "bonds": "Al at 1.80, Al at 1.89, Bi at 2.10 Å"}, {"atom": "Bi112", "spin": 0.23}, {"atom": "O54", "spin": 0.16, "from_the_added_atom_angstrom": 2.0, "bonds": "Al at 1.75, Al at 1.80, Bi at 2.05 Å"}, {"atom": "O86", "spin": 0.12, "from_the_added_atom_angstrom": 2.2, "bonds": "Hf at 2.15, Hf at 2.16, Bi at 2.22, Hf at 2.44 Å"}], "unpaired_electrons_tried_in_either_method": [1], "starts": {"HSE06": 1, "r²SCAN": 20}, "largest_force_ev_per_angstrom": 0.038, "relaxed_positions_of_atoms_that_moved_over_0.15_angstrom": {"Al3": [6.12, 7.78, 1.12], "Al4": [7.37, 6.1, 3.11], "Al9": [3.87, 5.9, 11.5], "Al10": [9.5, 4.35, 0.56], "Al11": [4.83, 4.77, 3.22], "Al13": [9.07, 1.4, 7.02], "Al15": [5.62, 8.66, 8.41], "Al21": [6.93, 5.12, 10.42], "Al22": [5.27, 7.38, 4.18], "Al24": [7.03, 2.91, 1.97], "Al25": [10.16, 1.76, 1.77], "Hf28": [1.74, 10.29, 7.51], "Hf31": [8.95, 4.28, 5.44], "Hf32": [10.28, 10.36, 10.24], "Hf35": [10.23, 6.7, 2.83], "Hf36": [1.81, 3.75, 2.43], "Hf40": [1.31, 2.62, 10.56], "Hf41": [0.7, 6.45, 10.89], "O43": [2.06, 0.07, 9.43], "O44": [5.75, 6.85, 2.56], "O46": [4.19, 5.84, 7.45], "O47": [8.45, 1.75, 2.04], "O48": [4.45, 7.6, 0.64], "O54": [6.93, 7.02, 4.59], "O55": [9.95, 6.0, 0.89], "O57": [5.09, 4.85, 10.81], "O61": [5.26, 2.87, 7.13], "O64": [9.05, 2.76, 4.39], "O65": [6.98, 4.52, 6.24], "O67": [4.48, 5.88, 4.61], "O68": [1.58, 2.6, 3.95], "O69": [1.16, 6.91, 1.82], "O70": [1.52, 4.44, 0.31], "O73": [6.58, 3.81, 9.24], "O74": [4.07, 8.26, 9.13], "O75": [4.95, 10.33, 7.9], "O77": [8.16, 0.71, 10.38], "O79": [3.57, 4.95, 2.01], "O80": [7.07, 6.78, 0.07], "O81": [4.54, 10.65, 11.05], "O82": [8.9, 3.25, 7.39], "O86": [9.34, 6.13, 6.98], "O87": [5.39, 1.49, 9.24], "O88": [10.88, 4.38, 6.21], "O89": [0.14, 0.3, 3.16], "O90": [10.9, 1.23, 0.22], "O91": [6.56, 1.95, 3.5], "O93": [8.55, 5.69, 9.58], "O96": [2.67, 6.46, 10.29], "O100": [6.61, 7.07, 8.58], "O102": [6.54, 4.5, 2.85], "O104": [2.62, 3.96, 6.23], "O106": [5.77, 8.46, 6.64], "O107": [10.07, 0.51, 8.23], "O108": [1.16, 8.64, 11.08], "O109": [10.6, 3.49, 1.72], "O110": [8.92, 5.49, 3.84], "Bi112": [7.32, 6.97, 6.6]}}, {"charge": "0", "unpaired_electrons": 0, "carriers": "on or beside the defect", "lowest_of_the_charges_tried_at_fermi_levels": "above 2.23 eV and below 5.08 eV", "formation_energy_in_r2scan_ev": 7.75, "bonds_of_the_added_Bi": "O at 2.12, O at 2.17, O at 2.21, O at 2.25, O at 2.36 Å", "other_minima": [{"uncorrected_energy_over_this_in_hse06_ev": 0.26, "unpaired_electrons": 0}], "unpaired_electrons_tried_in_either_method": [0, 2], "starts": {"HSE06": 2, "r²SCAN": 24}, "largest_force_ev_per_angstrom": 0.047, "relaxed_positions_of_atoms_that_moved_over_0.15_angstrom": {"Al3": [6.14, 7.79, 1.12], "Al4": [7.36, 6.14, 3.14], "Al6": [0.91, 1.11, 4.53], "Al9": [3.91, 5.93, 11.52], "Al10": [9.48, 4.34, 0.54], "Al11": [4.84, 4.8, 3.23], "Al13": [9.09, 1.4, 7.02], "Al15": [5.62, 8.64, 8.46], "Al21": [6.93, 5.16, 10.39], "Al22": [5.27, 7.41, 4.15], "Al24": [7.02, 2.94, 1.97], "Al25": [10.14, 1.76, 1.74], "Hf28": [1.74, 10.28, 7.51], "Hf29": [3.24, 9.09, -0.18], "Hf30": [6.76, 10.86, 10.73], "Hf31": [8.95, 4.25, 5.42], "Hf32": [10.27, 10.33, 10.23], "Hf35": [10.22, 6.7, 2.84], "Hf36": [1.8, 3.75, 2.42], "Hf40": [1.31, 2.6, 10.54], "Hf41": [0.72, 6.42, 10.91], "O43": [2.07, 0.11, 9.44], "O44": [5.7, 6.82, 2.52], "O46": [4.17, 5.81, 7.46], "O47": [8.42, 1.76, 2.02], "O48": [4.46, 7.63, 0.62], "O54": [6.93, 7.15, 4.53], "O55": [9.96, 5.99, 0.9], "O57": [5.11, 4.87, 10.81], "O61": [5.22, 2.85, 7.17], "O63": [2.73, 10.65, 4.92], "O64": [9.14, 2.74, 4.34], "O65": [6.98, 4.34, 6.15], "O67": [4.51, 5.89, 4.63], "O68": [1.56, 2.59, 3.93], "O69": [1.15, 6.9, 1.83], "O70": [1.52, 4.42, 0.31], "O73": [6.58, 3.83, 9.21], "O74": [4.02, 8.29, 9.13], "O75": [4.95, 10.35, 7.93], "O77": [8.17, 0.71, 10.38], "O79": [3.57, 4.96, 2.01], "O80": [7.13, 6.78, 0.12], "O82": [8.92, 3.25, 7.4], "O86": [9.47, 6.13, 6.98], "O87": [5.41, 1.5, 9.28], "O88": [10.9, 4.34, 6.19], "O89": [0.09, 0.29, 3.14], "O90": [10.9, 1.22, 0.21], "O91": [6.58, 1.97, 3.53], "O93": [8.56, 5.7, 9.56], "O94": [8.82, 0.62, 5.49], "O96": [2.69, 6.44, 10.32], "O100": [6.54, 7.07, 8.69], "O102": [6.55, 4.51, 2.86], "O104": [2.63, 3.95, 6.21], "O106": [5.77, 8.47, 6.68], "O107": [10.07, 0.5, 8.23], "O108": [1.17, 8.64, 11.08], "O109": [10.58, 3.48, 1.71], "O110": [8.91, 5.51, 3.86], "Bi112": [7.28, 6.91, 6.61]}}, {"charge": "−1", "unpaired_electrons": 1, "carriers": "on or beside the defect", "lowest_of_the_charges_tried_at_fermi_levels": "above 5.08 eV", "formation_energy_in_r2scan_ev": 11.87, "correction_included_in_hse06_ev": -0.11, "bonds_of_the_added_Bi": "O at 2.16, O at 2.19, O at 2.27, O at 2.50, O at 2.58, Hf at 3.26 Å", "atoms_with_most_spin": [{"atom": "Bi112", "spin": 0.4}, {"atom": "Hf37", "spin": 0.15, "from_the_added_atom_angstrom": 3.3, "bonds": "O at 1.97, O at 2.00, O at 2.01, O at 2.12, O at 2.20, O at 2.58, Bi at 3.26 Å"}], "unpaired_electrons_tried_in_either_method": [1], "starts": {"HSE06": 2, "r²SCAN": 21}, "largest_force_ev_per_angstrom": 0.054, "relaxed_positions_of_atoms_that_moved_over_0.15_angstrom": {"Al1": [8.26, 1.31, 3.83], "Al3": [6.15, 7.77, 1.18], "Al4": [7.34, 6.12, 3.22], "Al6": [0.66, 1.19, 4.51], "Al9": [3.84, 5.91, 11.51], "Al10": [9.42, 4.36, 0.51], "Al11": [4.79, 4.79, 3.26], "Al13": [9.13, 1.4, 7.03], "Al14": [7.07, 3.19, 7.57], "Al15": [5.56, 8.52, 8.55], "Al18": [4.68, 9.6, 6.17], "Al19": [3.45, 9.9, 3.56], "Al21": [6.83, 5.25, 10.29], "Al22": [5.31, 7.39, 4.32], "Al23": [1.42, 5.01, 5.55], "Al24": [6.98, 2.97, 1.92], "Al25": [10.11, 1.76, 1.67], "Hf28": [1.72, 10.27, 7.49], "Hf31": [9.08, 4.21, 5.35], "Hf32": [10.28, 10.29, 10.2], "Hf35": [10.21, 6.7, 2.84], "Hf36": [1.77, 3.74, 2.41], "Hf38": [2.68, 6.95, 8.3], "Hf40": [1.29, 2.63, 10.54], "Hf41": [0.63, 6.46, 10.89], "O42": [7.72, 4.05, 0.6], "O43": [2.08, 0.07, 9.45], "O44": [5.74, 6.93, 2.66], "O46": [3.95, 5.7, 7.57], "O47": [8.41, 1.82, 1.99], "O48": [4.49, 7.59, 0.63], "O53": [7.35, 1.4, 7.48], "O54": [6.93, 6.91, 4.75], "O55": [9.9, 6.0, 0.89], "O57": [5.05, 4.86, 10.79], "O61": [5.27, 2.83, 7.11], "O63": [2.48, 10.62, 4.88], "O64": [9.5, 2.64, 4.29], "O65": [7.15, 4.11, 5.97], "O67": [4.43, 5.88, 4.64], "O68": [1.55, 2.57, 3.89], "O69": [1.11, 6.89, 1.82], "O70": [1.51, 4.45, 0.3], "O73": [6.54, 3.85, 9.14], "O74": [3.93, 8.3, 9.16], "O75": [5.0, 10.28, 7.95], "O77": [8.16, 0.66, 10.41], "O78": [5.1, 0.61, 5.63], "O79": [3.55, 4.96, 2.02], "O80": [7.21, 6.78, 0.24], "O82": [8.97, 3.22, 7.4], "O83": [1.01, 5.17, 3.86], "O86": [9.46, 6.04, 6.82], "O88": [10.97, 4.31, 6.2], "O89": [0.02, 0.27, 3.05], "O90": [10.88, 1.24, 0.15], "O91": [6.64, 2.02, 3.57], "O93": [8.53, 5.74, 9.46], "O94": [8.81, 0.66, 5.47], "O96": [2.61, 6.51, 10.36], "O100": [6.3, 6.9, 8.99], "O102": [6.48, 4.55, 2.79], "O104": [2.65, 3.92, 6.18], "O106": [5.68, 8.25, 6.79], "O107": [10.05, 0.5, 8.26], "O108": [1.16, 8.66, 11.11], "O109": [10.58, 3.48, 1.64], "O110": [8.91, 5.37, 3.73], "O111": [4.71, 8.99, 4.45], "Bi112": [7.0, 6.52, 6.87]}}]}